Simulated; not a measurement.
{"formula": "LaAmZr2O7", "space_group": "Imma", "property": "refractive index and optical absorption", "method": {"name": "r²SCAN by independent particles, moved to HSE06's gap, without excitons, local fields, phonons or spin–orbit coupling", "program": "dft", "known_error": "We have no test on magnets, and in our tests on 54 other crystals with direct gaps over 1.2 eV, it missed the refractive index measured below the gap by 3% on average."}, "notes": ["Spin–orbit coupling, which is left out, splits a partly filled f shell, and may change the gap and this spectrum markedly.", "The onsets share the error of HSE06's gap. We have no test on such magnets, and in our tests on four magnetic dioxides of actinides HSE06 missed the measured gap by 0.3 eV on average.", "The remaining notes are on the crystal's structure and ground state.", "Nearly all the compounds of Am from which the hull is built are copies of like elements' compounds, so a missing competing phase is likelier than usual.", "A partly filled 5f shell has several states in r²SCAN, and a calculation can end in one that is up to 0.1 eV per atom above the lowest, with another gap and another ranking of the magnetic orders. In our tests against measurement, r²SCAN bound trivalent americium too weakly, by about 0.8 eV for each Am atom, and tetravalent by 0.4. So it can make americium divalent where it really isn't.", "The ground state's moments on americium are the spins alone, without the orbital moments that spin–orbit coupling brings. In trivalent americium, the usual kind, the orbital moment cancels the spin, so americium may really have no moment.", "r²SCAN puts the filled 5f levels of americium too high and the empty ones too low, so the real gap may be much wider than r²SCAN's, as it was by 1.5 to 2 eV in our tests of three dioxides.", "With spin–orbit coupling a gap in r²SCAN is usually too narrow, so it needn't be nearer the real one than the gap without.", "r²SCAN can choose the wrong magnetic order, or give one to a crystal that really has none."], "caution": "Some of these results are doubtful; see the notes after them.", "values": {"refractive_index_at_long_wavelengths": 1.99, "electronic_permittivity": 3.98, "refractive_index_at_589_nm": 2.03, "refractive_index_at_589_nm_by_polarisation": {"along a": 2.06, "along b": 2.01, "along c": 2.02}, "birefringence_at_long_wavelengths": 0.035, "birefringence_at_589_nm": 0.048, "abbe_number": 37, "onset_of_direct_absorption_at_1_per_μm_eV": 3.34, "onset_above_band_gap_eV": 0.11, "onset_of_direct_absorption_at_10_per_μm_eV": 3.79, "direct_absorption_at_589_nm_per_μm": 0, "efficiency_of_an_ideal_solar_cell_0.5_μm_thick_by_direct_absorption_percent": 1.6}, "structure": {"cell": {"a": 7.59, "b": 7.594, "c": 10.741}, "sites": [["La", "4a", 0, 0, 0], ["Am", "4c", 0.25, 0.25, 0.25], ["Zr", "4b", 0, 0, 0.5], ["Zr", "4d", 0.25, 0.25, 0.75], ["O", "4e", 0, 0.25, 0.1307], ["O", "4e", 0, 0.25, 0.4158], ["O", "4e", 0, 0.25, 0.8328], ["O", "16j", 0.2081, 0.041, 0.6255]], "relaxed_in": "r²SCAN", "starting_structure": "a guess, made by putting other elements into another crystal's structure, with its cell estimated from like compounds, by learned potentials and a fit to DFT's volumes"}, "ground_state": {"method": "r²SCAN", "program": "dft", "energy_above_hull_meV_per_atom": 2, "magnetic_order": "ferromagnetic", "kind_of_order_is_decided_in_this_method": false}, "notes_on_the_results": {"notes": ["Every transition is moved up by 2.53 eV, which makes the least direct gap 3.28 eV, as in HSE06. The band gap in HSE06 is 3.24 eV, and without phonons nothing is absorbed between the two.", "The transition across r²SCAN's least direct gap, at Γ, is forbidden or nearly so: its Kane energy 2|p|²/m is under 0.01 eV. No transition at that point up to 3.0 eV higher has a mean Kane energy of 1 eV.", "The polarisations' onsets lie close together: their spread, from where one reaches 1 per μm to where all do, is 0.02 eV.", "Up to 10 eV, the mean ε₂, smoothed by 0.1 eV, has 5 peaks, of which the lowest in energy and the most prominent are 0.45 at 3.5 eV, 0.46 at 3.8 eV, 1.2 at 6.4 eV and 6.4 at 8.9 eV.", "The shift exceeds the gap that it corrects, so the strength of the absorption near the edge is uncertain. Where that absorption is strong, the index is uncertain too, even at long wavelengths. In a magnet one shift for all transitions is crude, and those within an ion's own shell, which colour many such crystals, are missing. With Am, spin–orbit coupling could lower the edge by anything from almost nothing to about 1.2 eV, and no value from this spectrum is corrected for that. If p, d or f levels of Am form a band edge, spin–orbit coupling mixes them, which can brighten a weak or forbidden transition, though not one that parity forbids. r²SCAN misplaces the f levels of La and Am, so the transitions from or to them are unreliable.", "The remaining notes are on the crystal's structure and ground state.", "The magnetic order is undecided, since the lowest states are too close to rank with confidence."]}, "run_times": {"this_property": ["HSE06 single point with band energies, 2 runs (22 atoms, 3×3×3 k-mesh, bands at 6 k-points, spin-polarised): 6.5 to 12 min each on 16 vCPUs (Intel Xeon).", "PBEsol+U single point, 2 runs (22 atoms, 2×2×2 k-mesh, spin-polarised): 16 s each on 4 vCPUs (Intel Xeon).", "PBEsol+U search for the lowest filling of the orbitals (22 atoms, 2×2×2 k-mesh, spin-polarised, light settings): 43 s on 4 vCPUs (Intel Xeon).", "r²SCAN single point with independent-particle optics, 2 runs (22 atoms, 128 k-points, spin-polarised): 77 s (1 k-point for the optics, 97 empty bands) and 15 min (135 empty bands, k·p interpolation between the k-points) on 16 vCPUs (Intel Xeon).", "Together these used 9.3 vCPU-hours."]}}